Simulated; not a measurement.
{"material": "amorphous Si₆₇B₂₈Li₅ oxide", "family": "silicate glasses and oxynitrides", "design": {"base": "Si", "second": "B", "second_percent": 28, "third": "Li", "third_percent": 5, "fourth": null, "fourth_percent": 0, "nitrogen": 0}, "nominal_atomic_percent": {"B": 10.05, "Li": 1.8, "O": 64.09, "Si": 24.06}, "method": "One cell of this glass, which learned potentials quenched from the melt and DFT then relaxed. One cell's values scatter about the glass's. Springs kept the hot anions from pairing. So fast a quench leaves more disorder than a real glass has, and the composition may really crystallise or unmix. VASP then calculated the cells in r²SCAN+rVV10 at one k-point, without spin. A cell counts as relaxed if no force is over 0.15 eV/Å. A learned potential proposes how the ions follow a strain or a field, and directions in which it slides are pinned. That can leave one cell's modulus a fifth too high. The moduli are Voigt's averages, an upper bound. Neighbours are counted within 1.32 times the cation's usual distance to its three nearest anions, and their means are over the cations. The mean bond length averages each kind of bond's median. The formation energy is from the elements' crystals and molecules, whose runs had their own cutoff and k-meshes, with no correction. The electrons' responses are plain r²SCAN's. The spectrum is of independent electrons on a finer mesh, with the empty bands raised by HSE06's shift. Tauc's line is fitted where α is 30,000 to 200,000 per cm, and no gap is given where it ends well below the cells' lowest transitions. The index is at 633 nm, from ε∞ in a finite field, with that spectrum's dispersion.", "check_against_measurements": {"summary": "Against measurements on dense films and bulk glasses of oxides and oxynitrides, this method's mean error, and its root-mean-square error in a change, were: density 1% low and 5% (45 cases); Young's modulus 18% low and 21% (29 cases); index 1% high and 3% (34 cases); dielectric constant κ 3% low and 37% (76 cases); Tauc gap 13% low and 23% (31 cases, and 1 with no value). Over amorphous materials of all sorts, they were 1% high and 2% for 50 bond lengths, and 1% high and 13% for 53 coordination numbers. No formation energy or thermal conductivity was compared.", "properties": {"density": {"bar": "met", "least_change_taken_as_resolved": "12%"}, "Young's modulus": {"bar": "missed, with an error in a change of 21% (23% among films), against a bar of 11% and 64% for predicting no change", "least_change_taken_as_resolved": "26%"}, "refractive index": {"bar": "missed, with an error in a change of 4.1% among films, against a bar of 3.5% and 19% for predicting no change", "least_change_taken_as_resolved": "7%"}, "dielectric constant κ": {"bar": "missed, with an error in a change of 37% (45% among films), against a bar of 15% and 90% for predicting no change", "least_change_taken_as_resolved": "57%"}, "Tauc gap": {"bar": "missed, with an error in a change of 23%, against a bar of 9% and 39% for predicting no change", "least_change_taken_as_resolved": "26%"}, "mean bond length": {"bar": "missed, with an error in a change of 2.7% among films, against a bar of 2% and 22% for predicting no change", "least_change_taken_as_resolved": "4%"}, "mean coordination number": {"bar": "missed, with an error in a change of 13% (15% among films), against a bar of 10% and 69% for predicting no change", "least_change_taken_as_resolved": "17%"}}}, "atoms_in_the_cell": {"B": 10, "Li": 2, "O": 64, "Si": 24}, "density_g_per_cm3": 2.311, "youngs_modulus_gpa": 65.881, "mean_coordination": 3.806, "mean_bond_length_angstrom": 1.602, "formation_energy_ev_per_atom": -2.849, "static_dielectric_constant": 4.315, "refractive_index": 1.505, "tauc_gap_ev": 7.802, "bulk_modulus_gpa": 37.245, "shear_modulus_gpa": 27.332, "electronic_dielectric_constant": 2.24, "hse06_gap_between_levels_at_gamma_ev": 6.523, "failures": [], "structure_from_the_learned_potential": {"cubic_cell_side_angstrom": 10.962, "positions_angstrom": {"B": [[10.554, 2.86, 10.657], [0.672, 0.369, 2.434], [7.884, 0.115, 5.11], [10.743, 1.178, 8.673], [1.579, 5.656, 2.979], [5.295, 2.528, 2.463], [7.24, 1.647, 1.102], [6.304, 5.521, 9.67], [9.065, 10.694, 9.878], [9.056, 3.777, 4.582]], "Li": [[10.714, 3.896, 2.624], [8.165, 3.99, 0.687]], "O": [[9.277, 4.891, 3.789], [1.32, 4.72, 3.965], [8.336, 3.768, 5.729], [2.295, 5.281, 6.522], [9.871, 7.382, 2.892], [1.048, 10.306, 10.272], [3.295, 9.116, 10.27], [3.201, 0.777, 9.791], [3.378, 3.386, 10.416], [0.013, 2.183, 9.657], [7.818, 1.138, 6.008], [8.528, 0.275, 3.913], [7.349, 9.861, 5.387], [0.21, 6.168, 7.79], [7.691, 6.903, 4.225], [4.889, 10.161, 6.356], [2.782, 0.826, 6.024], [6.568, 6.425, 10.831], [1.779, 0.937, 2.963], [2.938, 2.553, 7.966], [10.318, 6.689, 5.284], [3.668, 5.639, 0.769], [5.796, 5.345, 5.176], [6.924, 5.985, 8.434], [0.623, 5.747, 1.956], [3.667, 3.814, 4.877], [8.377, 7.814, 9.557], [4.891, 5.373, 9.41], [5.54, 7.974, 5.106], [7.677, 1.975, 10.679], [2.287, 5.453, 9.317], [9.15, 6.282, 0.672], [2.502, 9.22, 5.62], [8.18, 2.303, 2.043], [7.656, 2.68, 8.088], [5.358, 2.173, 9.178], [8.821, 7.353, 7.12], [5.625, 9.638, 0.069], [9.726, 0.312, 8.815], [3.991, 8.16, 1.619], [9.679, 2.663, 4.095], [1.358, 2.967, 5.871], [5.358, 6.416, 2.876], [5.84, 3.356, 3.431], [3.605, 10.713, 1.394], [10.245, 3.576, 0.652], [0.6, 1.211, 7.604], [2.241, 10.048, 8.017], [7.778, 8.573, 0.973], [5.919, 2.204, 1.323], [0.236, 8.61, 6.876], [4.029, 2.052, 2.704], [6.576, 8.488, 7.543], [9.706, 10.331, 0.088], [5.885, 2.909, 6.058], [2.48, 7.518, 7.71], [7.754, 10.397, 9.838], [2.726, 6.359, 3.031], [10.49, 1.087, 2.316], [7.295, 0.229, 1.378], [3.943, 10.689, 3.963], [6.905, 4.246, 10.092], [0.713, 10.071, 1.921], [0.128, 8.027, 0.55]], "Si": [[3.59, 5.002, 10.228], [7.928, 7.242, 0.05], [9.237, 6.514, 4.099], [3.544, 10.467, 5.506], [3.756, 2.228, 9.345], [6.846, 2.747, 9.513], [3.36, 0.598, 2.733], [7.423, 2.619, 6.5], [7.609, 7.396, 8.18], [2.494, 10.314, 9.573], [2.182, 4.236, 5.306], [1.932, 1.859, 6.904], [0.151, 9.647, 0.468], [1.845, 6.043, 7.883], [10.369, 7.206, 6.817], [4.168, 9.4, 0.638], [7.164, 9.97, 0.363], [1.837, 8.831, 7.038], [6.113, 9.113, 6.129], [10.453, 6.867, 1.48], [3.99, 6.616, 2.017], [5.278, 3.849, 4.883], [6.086, 6.675, 4.316], [9.127, 1.512, 3.067]]}}, "structure_relaxed_by_dft": {"cubic_cell_side_angstrom": 10.936, "positions_angstrom": {"B": [[10.55, 2.825, 10.655], [0.703, 0.338, 2.415], [7.877, 0.105, 5.111], [10.704, 1.157, 8.653], [1.563, 5.626, 2.977], [5.284, 2.569, 2.434], [7.232, 1.649, 1.101], [6.289, 5.504, 9.647], [9.008, 10.68, 9.856], [9.034, 3.768, 4.56]], "Li": [[10.701, 3.881, 2.631], [8.205, 3.976, 0.673]], "O": [[9.233, 4.881, 3.754], [1.281, 4.685, 3.954], [8.303, 3.759, 5.701], [2.267, 5.266, 6.494], [9.838, 7.372, 2.883], [1.006, 10.228, 10.154], [3.277, 9.09, 10.239], [3.163, 0.774, 9.775], [3.362, 3.376, 10.398], [0.007, 2.156, 9.64], [7.774, 1.142, 5.988], [8.537, 0.26, 3.921], [7.358, 9.821, 5.406], [0.212, 6.188, 7.782], [7.653, 6.889, 4.229], [4.904, 10.183, 6.362], [2.774, 0.837, 5.98], [6.529, 6.419, 10.811], [1.798, 0.901, 2.977], [2.934, 2.542, 7.942], [10.273, 6.646, 5.277], [3.661, 5.631, 0.77], [5.728, 5.352, 5.177], [6.931, 5.97, 8.416], [0.62, 5.739, 1.946], [3.627, 3.779, 4.861], [8.376, 7.784, 9.562], [4.878, 5.351, 9.374], [5.513, 7.978, 5.126], [7.695, 1.965, 10.652], [2.28, 5.449, 9.295], [9.102, 6.217, 0.695], [2.558, 9.203, 5.552], [8.182, 2.283, 2.051], [7.64, 2.688, 8.068], [5.348, 2.151, 9.171], [8.813, 7.404, 7.115], [5.61, 9.52, 0.11], [9.659, 0.319, 8.786], [3.879, 8.153, 1.647], [9.685, 2.662, 4.082], [1.313, 2.952, 5.875], [5.341, 6.444, 2.87], [5.822, 3.363, 3.435], [3.62, 10.713, 1.376], [10.266, 3.547, 0.682], [0.602, 1.173, 7.595], [2.29, 10.025, 7.951], [7.786, 8.54, 1.006], [5.926, 2.252, 1.298], [0.279, 8.6, 6.796], [4.005, 2.102, 2.636], [6.548, 8.48, 7.568], [9.668, 10.338, 0.094], [5.848, 2.91, 6.057], [2.507, 7.499, 7.658], [7.699, 10.356, 9.833], [2.718, 6.308, 3.051], [10.484, 1.04, 2.321], [7.229, 0.228, 1.385], [4.024, 10.733, 3.947], [6.894, 4.234, 10.083], [0.765, 10.035, 1.846], [0.076, 7.993, 0.512]], "Si": [[3.579, 4.992, 10.204], [7.903, 7.21, 0.074], [9.197, 6.499, 4.086], [3.579, 10.474, 5.475], [3.744, 2.216, 9.328], [6.838, 2.735, 9.495], [3.384, 0.628, 2.714], [7.391, 2.62, 6.483], [7.602, 7.393, 8.177], [2.483, 10.277, 9.518], [2.144, 4.207, 5.294], [1.919, 1.842, 6.887], [0.132, 9.613, 0.421], [1.846, 6.038, 7.857], [10.352, 7.214, 6.792], [4.132, 9.367, 0.647], [7.132, 9.922, 0.393], [1.882, 8.811, 6.968], [6.106, 9.108, 6.15], [10.41, 6.837, 1.472], [3.961, 6.608, 2.025], [5.236, 3.846, 4.883], [6.046, 6.681, 4.324], [9.136, 1.492, 3.071]]}}, "run_times": ["melt and quench on the learned potential PET-MAD-S 1.6 (with VASP's single points, to correct its pressure), 6 runs (100 to 104 atoms): 5,326 to 6,188 s each on 4 vCPUs (AMD EPYC).", "r²SCAN+rVV10 relaxation in VASP, 6 runs (100 to 104 atoms): 149 to 527 s each on 16 vCPUs (AMD EPYC, Intel Xeon).", "r²SCAN response to a field in VASP, 4 runs (100 atoms): 741 to 1,072 s each on 16 vCPUs (AMD EPYC, Intel Xeon).", "r²SCAN response to a field in VASP (again, by damped steps, as the Born charges had missed their sum rule), 3 runs (100 atoms): 1,053 to 2,318 s each on 16 vCPUs (AMD EPYC, Intel Xeon).", "r²SCAN+rVV10 force constants in VASP, 4 runs (100 atoms): 359 to 1,148 s each on 16 vCPUs (AMD EPYC, Intel Xeon).", "r²SCAN+rVV10 elastic constants in VASP, 6 runs (100 to 104 atoms): 627 to 1,037 s each on 16 vCPUs (Intel Xeon).", "HSE06 levels in VASP, 4 runs (100 atoms): 57 to 182 s each on 16 vCPUs (AMD EPYC, Intel Xeon).", "r²SCAN optical spectrum in VASP, 4 runs (100 atoms): 354 to 514 s each on 16 vCPUs (AMD EPYC, Intel Xeon)."]}